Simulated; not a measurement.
{"formula": "RbBaGaTe3", "space_group": "Cmcm", "property": "Bader charges", "method": {"name": "r²SCAN+rVV10, with Bader's analysis of the density", "program": "our DFT code", "known_error": "In our tests on over 100 crystals, our DFT code's and VASP's mean charges of an element differed by 0.01 e in the median, and by about 0.3 e at most, in perchlorates, where our DFT code's match a calculation with all the electrons."}, "notes": ["A Bader charge is not an oxidation state: in a salt it's usually smaller, and in an alloy it also counts how the atoms share the space.", "Our own script averages the atoms' charges, and gives any maximum of the density on a bond between two like atoms of a non-metal or metalloid to those atoms.", "The values leave out spin–orbit coupling.", "The remaining notes are on the crystal's structure and ground state.", "Without spin–orbit coupling, a narrow gap in r²SCAN+rVV10 of a compound of Sb, Te, Hg or Tl can be too wide as well as too narrow."], "values": {"mean_charges_e": {"Rb": 0.8, "Ba": 1.41, "Ga": 0.62, "Te": -0.94}, "mean_basin_volumes_Å3": {"Rb": 30.3, "Ba": 29.2, "Ga": 19.1, "Te": 53.6}}, "structure": {"cell": {"a": 4.609, "b": 15.544, "c": 13.369}, "sites": [["Rb", "4c", 0, 0.2659, 0.25], ["Ba", "4a", 0, 0, 0], ["Ga", "4c", 0, 0.5589, 0.25], ["Te", "4c", 0, 0.9509, 0.25], ["Te", "8f", 0, 0.352, 0.5868]], "relaxed_in": "r²SCAN+rVV10", "starting_structure": "a calculated one from the Open Quantum Materials Database"}, "ground_state": {"method": "r²SCAN+rVV10", "program": "our DFT code", "energy_above_hull_meV_per_atom": 74, "magnetic_order": "none"}, "run_times": {"this_property": ["Our DFT code, r²SCAN+rVV10 single point with Bader charges (12 atoms, 96 k-points): 59 s on 4 vCPUs (Intel Xeon)."]}}